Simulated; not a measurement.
{"material": "amorphous SiO₂/largely crystalline HfO₂ with an oxide layer of 50% Na and 50% Tc, at 10.9×10¹⁴ cations/cm²", "family": "thinner and thicker dipole layers between amorphous silica and largely crystalline hafnia", "design": {"dopant": "Na", "codopant": "Tc", "share": 50, "cations": 12}, "added_cations_1e14_per_cm2": {"Na": 5.44, "Tc": 5.44}, "method": "Learned potentials made this structure. NEP89 quenched the two films, and PET-MAD relaxed them, and then, with every mass set to 25 u, melted the middle of the stack at 5000 K, held it at 3200 K for 4.5 ps, cooled it to 1400 K in 9 ps and then to 100 K, and relaxed it. r²SCAN at 500 eV (PAW, Γ point, dipole correction) then relaxed it for up to 12 steps, towards 0.12 eV/Å. Atoms tagged 0 stayed where the potentials put them, and those tagged 2 moved as one body. The undoped stacks' and crystalline oxides' values were calculated beforehand in the DFT code, with the same PAW files. A threshold shift is the vacuum step of a blank, which is the same stack with a layer of HfO₂, less this stack's. In trials with Tc alone, at eight cations a cell, no chain of bonds joined the silica to the hafnia in 8 of 11 cells. The shift of such a cell is that of two separate faces with the oxide between them, and not of a bonded gate stack. The blank's layer has as many cations as this one. What HSE06 adds to the blank is taken from a blank with eight. No cell was tested for whether bonds still join the silica to the hafnia.", "check_against_measurements": "At this dose the method failed its check. With La, Al and Y, mean shifts from the blank were 0.37 V off, where predicting no shift gives 0.29, though the three came out in the measured order. From the stack with no layer, which wasn't the check's zero, they were 0.20 V off. The measured values were interpolated or scaled from other doses, and the other elements and quantities are unchecked at this one. No measured shift was compared for Na. No measured shift was compared for Tc.", "limits": "There is no silicon channel, gate metal or fixed charge, and the layer was put at the interface by hand. The potentials have no explicit long-range electrostatics. PET-MAD's energies favour large dipoles more than r²SCAN's do, so it probably exaggerates differences between layers. The slab's free faces can set its gap. The melt's height is fixed by an assumed volume for each oxide, which the added thickness mostly repeats.", "note": "This is one small glass. Its step scatters from glass to glass by 0.6 to 1.2 V, depending on the layer, so only the mean of many is a prediction. A state's shares are as the DFT code divides it among the atoms, and another division would give other shares.", "zero_of_the_shifts": "The blank only adds HfO₂ to HfO₂, which should shift nothing, yet its vacuum step lies 0.41 ± 0.05 V from that of the stack with no layer, for an unknown cause. So the zero of these shifts is unsure by about that much, and those from the blank were mostly more negative than the measured ones.", "r2SCAN": {"vacuum_step_hafnia_less_silica_eV": 0.623, "slab_gap_eV": 1.411, "highest_filled_state_shares": {"O": 0.96, "Si": 0.0, "Hf": 0.04, "Tc": 0.0, "Na": 0.0}, "lowest_empty_state_shares": {"O": 0.49, "Si": 0.0, "Hf": 0.02, "Tc": 0.49, "Na": 0.01}, "threshold_shift_V": -2.366, "largest_force_left_eV_per_angstrom": 0.394, "dopants": {"Na": {"effective_coordination_number": 4.25, "oxygen_bond_angstrom": 2.331, "share_of_its_oxygens_on_Si": 0.35, "share_of_its_oxygens_on_Hf": 0.09}, "Tc": {"effective_coordination_number": 3.96, "oxygen_bond_angstrom": 1.711, "share_of_its_oxygens_on_Si": 0.04, "share_of_its_oxygens_on_Hf": 0.25}}, "Si_O_Si_bridges": 47, "oxygens_on_one_Si": 3, "O_O_bonds": 0}, "structure_from_the_learned_potentials": {"cell_angstrom": [10.5, 10.5, 32.0], "elements": "O O O O Si O O Si Si Si O O Si O O O O Si Si O O O O O Si Si O Si O O O O O Si Si Si O Si Si Si Si O O O O O O Si O O O O O O O O O O Si Si Si O O Si O O Si O O O Si O O O O O Hf O O Hf O O O O Hf O O O O O O O Hf O Hf O Hf O O Hf O O Hf Hf Hf Hf O Hf Hf O O Hf O O Hf O O O O O O Hf Hf O Hf O O O O O Hf Hf Hf O O Hf O Hf O O Hf O O O O O Tc O O O O Na O O O O Tc O O O Na O Tc O O O O Na Na O O Tc Tc Na O O O Tc Na O", "tags": "101101000001100010010001011001010111111110001101100101011110111010010001211112222122122111112211122211121112211212122121211121121212222212211222111111111111111111111111111111111111", "positions_angstrom": [[1.938, 6.585, 10.399], [8.428, 9.501, 7.347], [1.222, 2.366, 9.561], [0.497, 6.355, 12.554], [6.46, 1.243, 5.87], [5.824, 5.06, 12.695], [7.334, 5.438, 5.587], [0.918, 10.482, 6.385], [5.293, 10.36, 8.115], [8.407, 6.592, 6.046], [3.147, 2.494, 5.953], [8.516, 7.493, 11.825], [7.156, 8.072, 11.135], [2.041, 4.934, 5.924], [6.105, 4.55, 7.837], [6.341, 0.931, 7.463], [5.097, 10.364, 9.705], [0.314, 2.493, 8.197], [7.405, 8.448, 8.042], [2.002, 9.71, 9.903], [0.814, 1.424, 7.107], [8.409, 8.034, 5.215], [5.873, 8.886, 7.654], [4.662, 5.05, 10.192], [0.693, 5.272, 6.791], [5.308, 10.331, 11.342], [5.556, 1.392, 11.75], [3.574, 0.929, 5.999], [9.287, 2.164, 8.59], [5.277, 2.648, 9.477], [3.861, 0.274, 7.474], [3.866, 9.906, 11.877], [2.281, 0.068, 5.486], [0.572, 9.423, 9.156], [1.97, 6.924, 11.99], [9.527, 6.161, 11.807], [7.368, 3.178, 13.861], [0.608, 6.533, 9.501], [9.088, 1.276, 9.931], [7.252, 4.172, 12.67], [2.283, 9.879, 11.519], [7.872, 6.982, 7.538], [10.147, 10.115, 5.436], [5.003, 0.852, 5.2], [6.549, 9.426, 11.84], [10.448, 7.999, 9.496], [0.218, 3.897, 7.456], [6.397, 2.227, 10.621], [1.626, 0.827, 11.79], [9.927, 5.966, 6.02], [1.153, 6.205, 8.019], [5.87, 7.095, 11.152], [7.592, 0.254, 5.21], [1.783, 8.531, 12.246], [3.555, 4.084, 7.964], [7.491, 1.145, 10.098], [3.491, 6.349, 12.315], [7.143, 3.525, 11.152], [0.895, 2.246, 11.268], [6.264, 4.364, 6.205], [4.906, 5.864, 11.603], [9.914, 10.416, 9.658], [9.926, 5.693, 10.274], [4.898, 4.13, 8.878], [1.398, 3.476, 12.041], [6.743, 2.852, 5.756], [3.355, 4.049, 6.338], [8.606, 5.12, 12.622], [0.94, 9.397, 7.588], [4.732, 4.597, 5.65], [8.635, 9.6, 5.738], [7.526, 8.491, 9.631], [4.596, 9.559, 24.984], [2.832, 4.176, 23.06], [0.918, 8.518, 21.948], [3.092, 4.491, 15.38], [9.75, 4.608, 21.232], [7.365, 0.813, 26.744], [2.067, 9.557, 24.778], [0.825, 2.559, 26.366], [7.364, 7.815, 26.756], [8.616, 0.683, 23.12], [7.364, 4.308, 26.75], [4.921, 4.313, 26.792], [4.537, 1.272, 21.361], [4.921, 7.807, 26.795], [4.6, 2.561, 24.979], [8.802, 7.865, 23.212], [0.833, 0.492, 22.709], [8.348, 4.457, 23.135], [10.148, 2.857, 22.222], [4.925, 6.274, 16.405], [6.07, 2.56, 26.373], [9.843, 9.559, 24.987], [6.091, 4.118, 20.737], [9.012, 1.13, 19.84], [7.964, 2.495, 22.65], [4.923, 0.812, 26.795], [7.316, 6.068, 24.795], [6.068, 9.559, 26.376], [5.561, 5.709, 21.812], [3.304, 7.72, 23.124], [2.514, 3.269, 19.447], [0.819, 6.06, 26.369], [1.586, 2.433, 22.586], [2.374, 9.611, 22.668], [3.436, 0.974, 23.116], [3.482, 7.81, 25.264], [6.064, 6.06, 26.376], [5.492, 7.968, 19.55], [2.547, 1.783, 20.857], [8.729, 7.811, 25.277], [2.952, 2.168, 17.551], [7.314, 9.561, 24.791], [7.398, 6.521, 22.625], [4.598, 6.062, 24.976], [10.177, 4.313, 26.797], [4.529, 3.047, 20.047], [2.118, 7.813, 26.742], [6.096, 0.408, 20.541], [9.845, 6.063, 24.983], [4.558, 7.625, 21.217], [9.713, 9.5, 22.425], [2.935, 6.556, 20.785], [3.484, 4.311, 25.261], [3.798, 9.626, 21.237], [0.053, 5.418, 15.64], [2.071, 2.562, 24.778], [8.83, 9.178, 20.746], [2.118, 4.307, 26.735], [6.945, 9.213, 20.177], [3.486, 0.81, 25.261], [8.732, 4.312, 25.276], [10.178, 0.811, 26.795], [9.847, 2.563, 24.983], [0.823, 9.557, 26.368], [8.203, 6.385, 17.133], [8.735, 0.811, 25.273], [2.118, 0.808, 26.732], [7.36, 9.538, 18.097], [2.1, 5.964, 22.504], [2.068, 6.066, 24.782], [10.176, 7.808, 26.8], [7.32, 2.566, 24.789], [6.412, 8.207, 21.984], [4.764, 10.131, 17.152], [6.366, 9.893, 16.691], [8.179, 5.955, 20.962], [3.278, 4.815, 18.22], [0.897, 7.447, 17.373], [8.406, 3.665, 16.962], [1.604, 8.0, 19.476], [0.767, 10.173, 19.197], [5.36, 3.584, 16.586], [0.184, 5.875, 22.364], [9.605, 0.728, 17.182], [2.325, 1.39, 16.09], [9.673, 4.929, 19.046], [0.966, 2.239, 15.466], [1.385, 4.181, 20.783], [8.84, 2.112, 15.271], [1.821, 10.326, 16.434], [10.268, 0.968, 18.728], [3.534, 1.338, 14.886], [5.925, 2.606, 22.199], [9.77, 1.946, 11.237], [6.685, 4.788, 18.818], [3.214, 1.439, 9.418], [7.776, 6.949, 14.886], [6.448, 8.631, 15.55], [7.948, 3.332, 20.788], [4.167, 4.794, 16.668], [0.565, 7.062, 15.735], [1.234, 4.217, 14.056], [6.908, 0.823, 15.914], [9.793, 8.037, 15.109], [1.974, 7.234, 14.795], [8.253, 4.956, 18.037], [5.567, 2.246, 14.612], [0.688, 2.486, 18.731]]}, "structure_after_r2SCAN": {"cell_angstrom": [10.5, 10.5, 32.0], "elements": "O O O O Si O O Si Si Si O O Si O O O O Si Si O O O O O Si Si O Si O O O O O Si Si Si O Si Si Si Si O O O O O O Si O O O O O O O O O O Si Si Si O O Si O O Si O O O Si O O O O O Hf O O Hf O O O O Hf O O O O O O O Hf O Hf O Hf O O Hf O O Hf Hf Hf Hf O Hf Hf O O Hf O O Hf O O O O O O Hf Hf O Hf O O O O O Hf Hf Hf O O Hf O Hf O O Hf O O O O O Tc O O O O Na O O O O Tc O O O Na O Tc O O O O Na Na O O Tc Tc Na O O O Tc Na O", "tags": "101101000001100010010001011001010111111110001101100101011110111010010001211112222122122111112211122211121112211212122121211121121212222212211222111111111111111111111111111111111111", "positions_angstrom": [[1.881, 6.593, 10.547], [8.428, 9.501, 7.347], [1.222, 2.355, 9.545], [0.355, 6.376, 12.536], [6.46, 1.243, 5.87], [5.796, 5.041, 12.618], [7.334, 5.438, 5.587], [0.918, 10.482, 6.385], [5.293, 10.36, 8.115], [8.407, 6.592, 6.046], [3.147, 2.494, 5.953], [8.473, 7.475, 11.773], [7.122, 8.076, 11.115], [2.041, 4.934, 5.924], [6.105, 4.55, 7.837], [6.341, 0.931, 7.463], [5.082, 10.359, 9.696], [0.314, 2.493, 8.197], [7.405, 8.448, 8.042], [2.003, 9.764, 9.877], [0.814, 1.424, 7.107], [8.409, 8.034, 5.215], [5.873, 8.886, 7.654], [4.632, 5.05, 10.162], [0.693, 5.272, 6.791], [5.284, 10.326, 11.337], [5.54, 1.391, 11.706], [3.574, 0.929, 5.999], [9.287, 2.164, 8.59], [5.251, 2.627, 9.437], [3.861, 0.274, 7.474], [3.839, 9.899, 11.858], [2.281, 0.068, 5.486], [0.575, 9.419, 9.158], [1.924, 6.958, 12.197], [9.462, 6.141, 11.728], [7.289, 3.09, 13.717], [0.643, 6.523, 9.54], [9.08, 1.258, 9.917], [7.199, 4.143, 12.581], [2.254, 9.906, 11.504], [7.872, 6.982, 7.538], [10.147, 10.115, 5.436], [5.003, 0.852, 5.2], [6.518, 9.42, 11.838], [10.472, 7.989, 9.487], [0.218, 3.897, 7.456], [6.382, 2.209, 10.573], [1.64, 0.875, 11.781], [9.927, 5.966, 6.02], [1.153, 6.205, 8.019], [5.848, 7.093, 11.048], [7.592, 0.254, 5.21], [1.67, 8.605, 12.206], [3.555, 4.084, 7.964], [7.485, 1.124, 10.073], [3.524, 6.402, 12.284], [7.121, 3.531, 11.046], [0.878, 2.261, 11.244], [6.264, 4.364, 6.205], [4.881, 5.884, 11.568], [9.898, 10.401, 9.63], [9.891, 5.676, 10.206], [4.898, 4.13, 8.878], [1.336, 3.55, 11.951], [6.743, 2.852, 5.756], [3.355, 4.049, 6.338], [8.561, 5.085, 12.558], [0.94, 9.397, 7.588], [4.732, 4.597, 5.65], [8.635, 9.6, 5.738], [7.53, 8.537, 9.623], [4.263, 9.242, 24.803], [2.494, 3.835, 22.825], [0.571, 8.256, 21.69], [2.68, 4.585, 15.38], [9.457, 4.261, 21.03], [7.032, 0.496, 26.563], [1.734, 9.24, 24.597], [0.492, 2.242, 26.185], [7.031, 7.498, 26.574], [8.286, 0.383, 22.936], [7.031, 3.991, 26.569], [4.588, 3.996, 26.611], [4.2, 0.899, 21.156], [4.588, 7.49, 26.614], [4.267, 2.244, 24.798], [8.476, 7.55, 23.011], [0.505, 0.17, 22.61], [8.038, 4.162, 22.934], [9.837, 2.524, 22.045], [4.539, 6.257, 16.552], [5.737, 2.243, 26.192], [9.51, 9.242, 24.806], [5.728, 3.7, 20.546], [8.388, 0.883, 18.987], [7.645, 2.195, 22.49], [4.59, 0.495, 26.614], [6.983, 5.751, 24.614], [5.735, 9.242, 26.195], [5.294, 5.357, 21.532], [2.988, 7.422, 22.938], [2.152, 2.832, 19.248], [0.486, 5.743, 26.188], [1.257, 2.061, 22.46], [2.05, 9.278, 22.488], [3.106, 0.646, 22.921], [3.148, 7.493, 25.083], [5.731, 5.744, 26.195], [5.154, 7.66, 19.286], [2.177, 1.411, 20.677], [8.396, 7.494, 25.096], [2.698, 1.898, 17.221], [6.981, 9.244, 24.61], [7.119, 6.191, 22.386], [4.266, 5.745, 24.795], [9.844, 3.996, 26.616], [4.182, 2.634, 19.841], [1.785, 7.496, 26.561], [5.733, 0.053, 20.247], [9.512, 5.746, 24.802], [4.248, 7.307, 20.954], [9.378, 9.208, 22.27], [2.597, 6.237, 20.61], [3.152, 3.994, 25.08], [3.488, 9.305, 21.057], [-0.017, 5.565, 15.448], [1.738, 2.245, 24.597], [8.494, 9.056, 20.568], [1.785, 3.99, 26.554], [6.634, 8.899, 19.917], [3.153, 0.493, 25.08], [8.399, 3.995, 25.095], [9.845, 0.494, 26.614], [9.514, 2.246, 24.802], [0.49, 9.24, 26.187], [7.922, 6.046, 16.981], [8.402, 0.494, 25.092], [1.785, 0.491, 26.551], [7.093, 9.113, 17.774], [1.817, 5.663, 22.366], [1.735, 5.749, 24.601], [9.842, 7.491, 26.618], [6.987, 2.249, 24.608], [6.116, 7.876, 21.693], [4.614, 9.409, 16.494], [6.271, 9.394, 16.256], [7.996, 5.703, 20.752], [3.004, 4.501, 18.167], [1.412, 7.41, 16.926], [8.066, 3.352, 16.614], [0.943, 7.51, 19.467], [0.062, 9.64, 18.814], [5.046, 3.556, 16.337], [-0.066, 5.529, 22.124], [9.504, 0.365, 16.546], [2.148, 1.258, 15.689], [9.312, 4.44, 18.784], [0.758, 2.088, 15.104], [0.972, 3.814, 20.389], [8.678, 1.751, 14.953], [1.756, 10.134, 15.866], [9.841, 0.547, 18.204], [3.396, 1.394, 14.537], [5.61, 2.212, 21.989], [9.762, 1.916, 11.226], [6.376, 4.382, 18.599], [3.209, 1.419, 9.448], [8.26, 6.61, 14.853], [6.679, 8.178, 15.131], [7.628, 3.016, 20.622], [3.843, 4.735, 16.626], [0.808, 7.069, 15.378], [0.967, 4.09, 13.972], [6.726, 0.408, 15.568], [10.111, 8.191, 14.957], [2.068, 7.046, 14.15], [7.911, 4.557, 17.784], [5.528, 2.172, 14.627], [0.414, 1.94, 18.412]]}, "run_times": ["melt and quench of 2 cells with the learned potential PET-MAD, 64 runs (180 atoms): 3,535 to 6,091 s each on 4 vCPUs (AMD EPYC).", "r²SCAN relaxation, 128 runs (180 atoms): 208 to 1,401 s each on 16 vCPUs (AMD EPYC, Intel Xeon).", "HSE06 single point (180 atoms): 2,008 s on 16 vCPUs (AMD EPYC)."]}